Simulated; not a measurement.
{"formula": "CoTi3V2(PO4)6", "space_group": "P1", "property": "band gap", "method": {"name": "HSE06, without phonons or spin–orbit coupling", "program": "dft", "known_error": "In our tests on 44 magnetic insulators of 3d metals, HSE06 missed the measured gap, mostly an edge of absorption, by 0.7 eV on average, and was usually too wide."}, "notes": ["The least direct gap is taken within one spin.", "HSE06 can hold up moments and open a false gap in a compound that is really a metal, as many with one d electron or a mixed valence are.", "Coordinates of k are in the reciprocal axes of the conventional cell.", "The remaining notes are on the crystal's structure and ground state.", "r²SCAN+U can choose the wrong magnetic order, or give one to a crystal that really has none.", "With a U, an order of the d orbitals can distort a crystal far more than it really does."], "caution": "The crystal's structure or ground state is in some doubt; see the notes after the results.", "structure": {"cell": {"a": 8.476, "b": 8.483, "c": 8.483, "alpha": 60.76, "beta": 60.73, "gamma": 60.8}, "sites": [["Co", "1a", 0, 0, 0], ["Ti", "1a", 0.2113, 0.2146, 0.2153], ["Ti", "1a", 0.5024, 0.505, 0.5065], ["Ti", "1a", 0.7144, 0.718, 0.7179], ["V", "1a", 0.3586, 0.3612, 0.3624], ["V", "1a", 0.8568, 0.8608, 0.8609], ["P", "1a", 0.104, 0.4027, 0.8154], ["P", "1a", 0.3149, 0.9046, 0.6076], ["P", "1a", 0.3989, 0.8136, 0.109], ["P", "1a", 0.6047, 0.3181, 0.9053], ["P", "1a", 0.8108, 0.1081, 0.4026], ["P", "1a", 0.9022, 0.6072, 0.3187], ["O", "1a", 0.0444, 0.2509, 0.8428], ["O", "1a", 0.0996, 0.447, 0.3031], ["O", "1a", 0.1233, 0.9039, 0.7635], ["O", "1a", 0.1689, 0.3562, 0.9796], ["O", "1a", 0.2471, 0.839, 0.0504], ["O", "1a", 0.2663, 0.433, 0.6186], ["O", "1a", 0.2992, 0.1021, 0.4477], ["O", "1a", 0.3514, 0.9787, 0.1731], ["O", "1a", 0.3776, 0.7508, 0.5237], ["O", "1a", 0.4303, 0.617, 0.2708], ["O", "1a", 0.4448, 0.3014, 0.1031], ["O", "1a", 0.476, 0.8618, 0.673], ["O", "1a", 0.5202, 0.3807, 0.7519], ["O", "1a", 0.5963, 0.8061, 0.9472], ["O", "1a", 0.6138, 0.2696, 0.4346], ["O", "1a", 0.6691, 0.4801, 0.8621], ["O", "1a", 0.748, 0.5235, 0.3814], ["O", "1a", 0.7615, 0.1276, 0.9033], ["O", "1a", 0.8023, 0.9467, 0.6005], ["O", "1a", 0.8379, 0.0502, 0.25], ["O", "1a", 0.8589, 0.6727, 0.4799], ["O", "1a", 0.902, 0.763, 0.1272], ["O", "1a", 0.9431, 0.6005, 0.8065], ["O", "1a", 0.9752, 0.1728, 0.3565]], "relaxed_in": "r²SCAN+U (U = 2.3 eV on Co, 1.4 eV on Ti and 1 eV on V)", "starting_structure": "a calculated one from the Materials Project"}, "values": {"band_gap_eV": 1.72, "gap_type": "indirect, but nearly direct", "valence_top_at": "zone-boundary point k = (0, 0.5, 0.5)", "conduction_bottom_at": "Γ", "least_direct_gap_eV": 1.73, "least_direct_gap_at": "Γ", "sizes_of_the_largest_moments_within_atomic_spheres_μB": {"Co": 2.62, "V": 2.32}}, "ground_state": {"method": "r²SCAN+U", "program": "dft", "energy_above_hull_meV_per_atom": 27, "band_gap_eV": 0.88, "magnetic_order": "ferromagnetic", "kind_of_order_is_decided_in_this_method": false}, "notes_on_the_results": {"notes": ["Both edges belong to the majority spin.", "The remaining notes are on the crystal's structure and ground state.", "The crystal's structure is within 0.1 Å of space group R3.", "The crystal's relaxation began in space group R3 with 36 atoms in the primitive cell, and didn't keep that symmetry.", "The lowest calculated mixture of competing phases rests on the fitted energy of Co, with which that metal's compounds are usually off by 0.1 eV for each of its atoms, and seldom by over 0.3. Alloys and other metal-rich compounds of Co are left out in r²SCAN+U, and one of them might lower the mixture.", "The magnetic order is undecided, since the lowest states are too close to rank with confidence."]}, "run_times": {"this_property": ["HSE06 single point with band energies (36 atoms, 3×3×3 k-mesh, bands at 7 k-points, spin-polarised): 2.8 min on 32 vCPUs (AMD EPYC)."]}}